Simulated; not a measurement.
{"formula": "CsLiSO4", "space_group": "Pnma", "property": "point defect", "of": {"defect": "Sr on Cs's site"}, "method": {"name": "r²SCAN supercell at one k-point, searched from several starting structures in PBEsol, corrected for its size, and set against HSE06's band edges", "program": "VASP 6.6.1, with our DFT code for the band edges and the permittivity, and pydefect 0.10.1 for the correction"}, "notes": ["Only the nearest neighbours are listed, so longer bonds may be left out.", "The remaining notes are on the crystal's structure and ground state.", "The gap in r²SCAN is typically 20 to 30% too narrow, by our tests."], "caution": "Some of these results are doubtful; see the notes after them.", "values": {"stable_charges": null, "transition_levels": null, "formation_energy_with_fermi_level_at_valence_band_top_eV": null, "formation_energy_with_fermi_level_in_mid_gap_eV": null}, "structure": {"cell": {"a": 8.659, "b": 5.456, "c": 9.567}, "sites": [["Cs", "4c", 0.0034, 0.25, 0.2184], ["Li", "4c", 0.3204, 0.25, 0.9171], ["S", "4c", 0.2091, 0.25, 0.5798], ["O", "4c", 0.0391, 0.25, 0.5783], ["O", "4c", 0.2653, 0.25, 0.7255], ["O", "8d", 0.2316, 0.5291, 0.0071]], "relaxed_in": "r²SCAN", "starting_structure": "a measured one from the Crystallography Open Database"}, "ground_state": {"method": "r²SCAN", "program": "our DFT code", "energy_above_hull_meV_per_atom": 0, "magnetic_order": "none"}, "notes_on_the_results": {"notes": ["The perfect crystal gains by a distortion that a defect or a carrier set off in another calculation, so it is probably unstable at 0 K, and these numbers are for the undistorted form.", "Charges from +1 to −1 were calculated, in a supercell of 56 atoms whose images lie 10.2 Å apart. There, at one mean-value k-point, away from Γ, VASP relaxed ten defect structures with PBEsol, and then, with r²SCAN, the best at each charge that the defect held. A relaxation stops, often at its first step in the second functional, once it is predicted to gain under 4 meV more in the first or 8 meV in the second, and that gain is counted. One that runs out of steps may have up to 50 meV left. The size correction (after Kumagai and Oba) uses a static permittivity taken as 6.2 to 8.7 by axis. In our DFT code's perturbation theory with r²SCAN a polar vibration is imaginary, at 39i cm⁻¹, so the crystal has no static permittivity of its own, and that vibration is taken as real and very soft.", "The band edges are HSE06's, by our DFT code, 7.1 eV apart. Aligned by the mean electrostatic potential, HSE06's valence-band top lies 0.84 eV below r²SCAN's, and its conduction-band bottom 0.18 eV above r²SCAN's, whose gap is 6.11 eV with the supercell's settings. Unless it is said below, a deep level stays put while those edges move, so its depth changes by that edge's shift.", "The defect's levels aren't settled, since at a charge of +1 the whole cell rearranged. Started from the same rearrangement, the perfect supercell gains nothing that matters in PBEsol, so the rearrangement is the defect's own, and reaches too far for this cell.", "The study goes on without counting those runs of the defect, so none of the numbers below is settled. That leaves no calculated state at a charge of +1, though one there may be stable. It may lie far lower, so any formation energy below may be far too high, and any charge beyond those that were calculated is a guess. As the Fermi level rises through the gap, the defect's charge goes from 0 to −1. (0/−1) lies 6.77 eV above the valence-band top and 0.36 eV below the conduction-band bottom.", "At a charge of 0, with one unpaired electron and 58% of the atoms' spin on one Sr, it has 4 O at 2.47 to 2.57 Å and 1 S at 3.16 Å, where Cs had 15 O at 3.20 to 3.84 Å, 3 Li at 3.66 to 3.83 Å and 4 S at 3.82 to 3.89 Å (of which 3 Li are now 4.20 to 4.58 Å away, 3 S are now 4.48 to 4.90 Å away and 11 O are now 3.90 to 4.86 Å away), and lies 1.0 Å off the site. At a charge of −1, it has 4 O at 2.51 to 2.60 Å and 1 S at 3.17 Å, where Cs had 15 O at 3.20 to 3.84 Å, 3 Li at 3.66 to 3.83 Å and 4 S at 3.82 to 3.89 Å (of which 3 Li are now 4.17 to 4.51 Å away, 3 S are now 4.64 to 5.05 Å away and 11 O are now 3.97 to 5.04 Å away), and lies 1.2 Å off the site.", "Formation energy, not settled: 3.54 eV with the Fermi level in mid-gap (3.54 eV at the valence-band top and 3.18 eV at the conduction-band bottom), under the conditions of growth that favour the defect most, with chemical potentials, counted from the elements at 0 K, of −3.77 eV for Sr and −1.88 eV for Cs, in equilibrium with solid Li₂O from the Materials Project, solid SrS from the Materials Project and solid SrSO₄ from the Materials Project.", "At a charge of −1 the defect can capture a hole from the valence-band top, which frees 6.77 eV. Its luminescence isn't settled, since its levels aren't, so these numbers are only for information. The atoms then move, by 2.7 amu^½ Å in mass-weighted distance, and give 0.76 eV to phonons, so the emission peaks at 6.01 eV. Of that relaxation, 0.53 eV is the correction for the cell's size, mostly for the ions' polarisation beyond it. The motion and its forces are only those within the cell. By the forces that set off that motion, the phonons' mean energy is 55 meV, and so the Huang–Rhys factor is 14. That makes the band 0.48 eV wide at half its height in the cold, and 0.54 eV at 300 K. The two states' parabolas cross 12.0 eV up, which is the classical barrier to capture without light. Any error in HSE06's gap passes into these energies.", "At a charge of +1 and −1 at least one starting structure didn't settle, or rearranged the whole cell, and is left out.", "These further numbers aren't settled. A state at a charge of +1 isn't counted, since the whole cell rearranged. If it is counted, then by r²SCAN's own states, at +1, 0 and −1, (+1/0) lies 0.88 eV below the conduction-band bottom. The formation energy in mid-gap is then 0.86 eV, under the conditions of growth that favour the defect most.", "Another form of this crystal is 1 meV per atom lower, so this one may be unstable to a distortion that this supercell can't hold."], "on_the_method": {"known_error": "Twenty donors' levels were 0.15 eV from measured ones on average, but the seven deeper than 0.1 eV were 0.4 off and the worst 1.4; formation energies were 0.5 eV off for Schottky and Frenkel pairs, nearly all in halides, and a like calculation of neutral oxygen vacancies was 0.8 eV off."}}, "run_times": {"this_property": ["Our DFT code, r²SCAN single point (28 atoms, 24 k-points): 15 s on 4 vCPUs (AMD EPYC).", "Our DFT code, HSE06 single point (28 atoms, 18 k-points): 75 s on 16 vCPUs (AMD EPYC).", "Our DFT code, r²SCAN single point with band energies (28 atoms, 54 k-points, bands at 4 k-points): 20 s on 4 vCPUs (AMD EPYC).", "Our DFT code, r²SCAN DFPT Γ-point phonons, permittivity and Born charges with their ground state (28 atoms, 24 k-points, further k-points of its own for the field's response): 76 s on 16 vCPUs (AMD EPYC).", "pydefect, finite-size charge corrections, 11 runs: 2 to 3 s each on 4 vCPUs (AMD EPYC), summing to 24 s.", "Its runs, timed or not, include those on the perfect crystal, and any on an element, but not those behind its hull of competing phases."]}}